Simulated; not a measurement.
{"formula": "K2Ni3Se4", "space_group": "Fddd", "property": "band gap under pressure", "method": {"name": "r²SCAN, from cells of slightly less and more volume with the shape and atoms relaxed, at 0 K", "program": "dft", "known_error": "In our tests of r²SCAN on nine mostly stiff crystals without moments, the gap's dE/d ln V was on average 1.0 eV from the measured one and its dE/dP 7 meV per GPa, though a soft crystal's error per GPa can be many times that."}, "caution": "Some of these results are doubtful; see the notes after them.", "values": {"gap_slope_with_pressure_meV_per_GPa": -19.2, "gap_slope_with_log_volume_eV": 0.43, "least_direct_gap_slope_with_log_volume_eV": 0.43, "hydrostatic_bulk_modulus_GPa": 22.5}, "structure": {"origin_choice": 2, "cell": {"a": 6.006, "b": 10.458, "c": 26.767}, "sites": [["K", "16g", 0.125, 0.125, 0.5497], ["Ni", "8a", 0.125, 0.125, 0.125], ["Ni", "16g", 0.125, 0.125, 0.3743], ["Se", "32h", 0.1204, 0.2917, 0.0675]], "relaxed_in": "r²SCAN", "starting_structure": "a calculated one from the Materials Project"}, "ground_state": {"method": "r²SCAN", "program": "dft", "energy_above_hull_meV_per_atom": 0, "band_gap_eV": 0.63, "magnetic_order": "none"}, "notes_on_the_results": {"notes": ["With 2% less and more volume (steps of 0.02 in ln V), and the shape and atoms relaxed, the pressure changes by +0.49 and −0.42 GPa, which is a bulk modulus of 22.5 GPa. Each 1% of volume changes a by 0.09%, b by 0.19% and c by 0.71%.", "The r²SCAN gap changes by −8 meV when squeezed and by +9 meV when stretched, so dE/d ln V is 0.43 eV and dE/dP is −19.2 meV per GPa.", "The least direct gap changes by −8 meV when squeezed and by +9 meV when stretched, so its dE/d ln V is 0.43 eV and its dE/dP is −19.3 meV per GPa.", "A slope of under 1 eV in the volume is within the method's error, so even its sign is unsure.", "The remaining notes are on the crystal's structure and ground state.", "At its size, the gap in r²SCAN is typically 20 to 40% too narrow, by our tests, and can be under half the real one."]}, "run_times": {"this_property": ["r²SCAN relaxation in a fixed cell, 6 runs (18 atoms, 96 k-points): from 14 s (1 step) to 25 s (4 steps) on 16 vCPUs (AMD EPYC), summing to 2.1 min.", "r²SCAN single point with band energies, 3 runs (18 atoms, bands at 47 k-points): from 11 s to 16 s (both of those: 75 k-points) on 16 vCPUs (AMD EPYC), summing to 39 s.", "Together these used 44 vCPU-minutes."]}}